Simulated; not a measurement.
{"formula": "Ba2MgMoO6", "space_group": "Fm-3m", "property": "spin–orbit splittings at the band edges", "method": {"name": "r²SCAN with spin–orbit coupling", "program": "dft", "known_error": "In our tests on 11 semiconductors with no atom heavier than tellurium, r²SCAN's split-off energies were typically 5% under the measured ones (in Carrier and Wei, arXiv:cond-mat/0403409), while its gaps are usually too narrow, and its spin splittings have had only one test against measurement (Sakano et al., arXiv:1205.3005)."}, "notes": ["The bands, and so the gap, were made self-consistent with spin–orbit coupling, with no atom moved.", "The crystal has an inversion, which with time reversal keeps every level twofold, so no band's spins are split.", "The remaining notes are on the crystal's structure and ground state.", "The gap in r²SCAN is typically 20 to 30% too narrow, by our tests."], "values": {"r²SCAN_gap_without_the_coupling_eV": 2.5, "r²SCAN_gap_with_the_coupling_eV": 2.49, "valence_top_at": "Γ", "conduction_bottom_at": "X", "valence_split_off_energy_eV": 0.018, "valence_spin_splitting_meV": 0, "valence_spin_splitting_coefficient_α_eV_Å": 0, "conduction_spin_splitting_meV": 0, "conduction_spin_splitting_coefficient_α_eV_Å": 0}, "measured": ["Measured: band gap 2.7 eV (powder, diffuse reflectance)."], "structure": {"cell": {"a": 8.098}, "sites": [["Ba", "8c", 0.25, 0.25, 0.25], ["Mg", "4a", 0, 0, 0], ["Mo", "4b", 0.5, 0.5, 0.5], ["O", "24e", 0.2618, 0, 0]], "relaxed_in": "r²SCAN", "starting_structure": "a calculated one from the Materials Cloud three-dimensional crystals database, as copied in the data set Massive Atomic Diversity"}, "ground_state": {"method": "r²SCAN", "program": "dft", "energy_above_hull_meV_per_atom": 0, "magnetic_order": "none"}, "notes_on_the_results": {"notes": ["Without the coupling, the valence edge at Γ is a threefold level. With it, the edge there is fourfold, counting spins, and a twofold level lies 18 meV lower, which is the split-off energy.", "Without the coupling, the conduction edge isn't a threefold level that lies clear of the other bands, so it gets no split-off energy."]}, "run_times": {"this_property": ["r²SCAN+SOC single point with band energies (10 atoms, 4×4×4 k-mesh, with a search for the band edges): 14 s on 16 vCPUs (AMD EPYC)."]}}